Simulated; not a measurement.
{"reaction": "SnH(NMe2)3 → Sn(NMe2)3 + H", "what": "Loss of H from tris(dimethylamido)hydridotin as a radical, in the gas", "ligands": {"NMe2": "dimethylamido"}, "about": "Each species is calculated as one uncharged molecule in vacuum, in its lowest form found, whatever its form in a real solid, liquid or vapour. Molecules are chosen to fill series, and some have never been made.", "series": ["Loss of H from MH(NMe2)3 as a radical, in the gas", "Loss of X from Sn(NMe2)3X as a radical, in the gas", "Loss of H from SnHZ3 as a radical, in the gas", "Loss of H from SnHₙ(NMe2)₄₋ₙ as a radical, in the gas"], "method": {"program": "The DFT code, in Gaussian basis sets, with all electrons and scalar relativity (X2C).", "structures": "Shapes, conformers and spins were searched with the learned potential OrbMol-v2. The lowest few of each spin were then relaxed in PBE0-D3(BJ), which also gave the harmonic vibrations. That used x2c-TZVPPall on C and H, and the energies' basis on other atoms.", "energies": "Single points on those structures, each with a search for lower electronic states, in x2c-TZVPPall (quadruple zeta from K on) with added diffuse functions, and with no counterpoise correction. Open shells are unrestricted, and so is a singlet where that lowers it. Each species has the spin that is lowest in ωB97M-V, which is the main method. ωB97M(2) is a double hybrid.", "CCSD(T)": "On restricted Hartree–Fock orbitals, in x2c-TZVPPall, plus MP2's change on going to x2c-QZVPPall with added diffuse functions. Hf to Hg instead have cc-pwCVTZ-PP and cc-pwCVQZ-PP, with core potentials. The valence is correlated, with any shells just under it, and the rest is frozen. It isn't extrapolated to a complete basis.", "thermal_terms": "An ideal gas at 1 bar, of rigid rotors with PBE0-D3(BJ)'s unscaled harmonic vibrations. The entropy of modes under about 100 cm⁻¹ is damped by Grimme's formula. Only one conformer counts, so entropies and free energies of floppy molecules are rough. All the methods share these terms, and the spin–orbit shift.", "charges_and_bond_orders": "Intrinsic charges and spin populations come from the DFT code's own form of intrinsic atomic orbitals, and bond orders are Wiberg–Mayer indices in similar orbitals.", "spin_orbit_coupling": "Its shift is that of self-consistent two-component PBE0, in a triple-zeta basis with spin–orbit core potentials on heavy atoms. A light degenerate radical has its first-order lowering instead, and a free F, Cl or Br atom has its hydride's shift plus that lowering (an atom's from the DFT code's built-in PBE atom)."}, "check_against_measurements": "On 36 measured main-group bond enthalpies (nearly all to H, halogens or alkyls, and none of them to Ga or In), ωB97M-V is off by a mean of 10 kJ/mol (3.1%), and passes the marks that were set beforehand. Its changes between like molecules are 18% off, and 40 of the 40 clear ones have the right sign. The other methods' mean errors are PBE0-D3(BJ) 4.7% on 39, r²SCAN-D4 5.4% on 39, ωB97M(2) 3.3%, CCSD(T) 3.3% on 38. Cases that the two ωB97M functionals were probably fitted to don't count for those.", "check_of_the_search": "Of 139 random reactions that were searched again, with 2.5 times the effort and other random starts, 0 of 263 species and 2 of 32 saddles came out over 4 kJ/mol lower. The largest fall in a barrier was 41 kJ/mol (13%). The reaction enthalpies moved by a mean of 0.1 kJ/mol (0.04%). That leaves out 1 whose repeat hadn't ended.", "products_less_reactants": {"enthalpy_at_298_K_kJ_per_mol": {"ωB97M-V": 288.3, "PBE0-D3(BJ)": 263.9, "r²SCAN-D4": 247.1, "ωB97M(2)": 286.5, "CCSD(T)": 286.0}, "agreement": "The 5 values agree on its sign. They span 41 kJ/mol, or 14% of ωB97M-V's.", "its_parts_kJ_per_mol": {"ωB97M-V electronic energy": 303.7, "spin–orbit shift": -0.1, "PBE0-D3(BJ) zero-point energy": -20.5, "heating to 298 K": 5.2}, "PBE0-D3(BJ)_entropy_at_298_K_J_per_mol_K": 111, "ωB97M-V_Gibbs_energy_at_1_bar_kJ_per_mol": {"298 K": 255, "500 K": 231, "700 K": 207}, "D3(BJ)_dispersion's_part_of_PBE0's_value_kJ_per_mol": 3.0}, "the_broken_bond_in_PBE0-D3(BJ)": {"ligand": "H", "distances_Å": {"Sn–H": 1.714}, "bond_order": 0.87, "relaxed_force_constant_N_per_m": 212, "ligand's_intrinsic_charge_e": -0.16, "ligand's_Bader_charge_e": -0.35, "electronic_energy_to_part_the_unrelaxed_fragments_kJ_per_mol": 306, "their_relaxation_afterwards_kJ_per_mol": {"the rest": -28, "the ligand": 0}}, "ceilings_on_the_rate": {"method": "A rough ceiling, as no path was searched: the equilibrium constant, times the rate at which the two products would rejoin if every collision of hard spheres 5 Å across did so, and at most kT/h. A barrier to rejoining, a change of spin or the need to line up makes the real rate lower, perhaps by powers of ten. It's the forward rate alone, in the high-pressure limit, so a small molecule at a reactor's pressure can be far slower, and a surface far faster. The rates aren't checked against measurements, and an error of 10 kJ/mol changes one 8-fold at 300 °C. The methods share their entropies, whose error can be tenfold too, and isn't in the spread.", "200 °C": {"log10_of_the_rate_per_s": {"ωB97M-V": -15.3, "PBE0-D3(BJ)": -12.6, "r²SCAN-D4": -10.8, "ωB97M(2)": -15.1, "CCSD(T)": -15.1}, "spread_across_methods_in_powers_of_ten": 4.5, "in_ωB97M-V": {"set_by": "the products' parting", "ΔH_kJ_per_mol": 290, "log10_of_the_prefactor_of_exp(−ΔH/RT)_per_s": 16.7}}, "300 °C": {"log10_of_the_rate_per_s": {"ωB97M-V": -9.7, "PBE0-D3(BJ)": -7.5, "r²SCAN-D4": -6.0, "ωB97M(2)": -9.6, "CCSD(T)": -9.5}, "spread_across_methods_in_powers_of_ten": 3.8, "in_ωB97M-V": {"set_by": "the products' parting", "ΔH_kJ_per_mol": 291, "log10_of_the_prefactor_of_exp(−ΔH/RT)_per_s": 16.8}}, "400 °C": {"log10_of_the_rate_per_s": {"ωB97M-V": -5.8, "PBE0-D3(BJ)": -3.9, "r²SCAN-D4": -2.6, "ωB97M(2)": -5.7, "CCSD(T)": -5.6}, "spread_across_methods_in_powers_of_ten": 3.2, "in_ωB97M-V": {"set_by": "the products' parting", "ΔH_kJ_per_mol": 292, "log10_of_the_prefactor_of_exp(−ΔH/RT)_per_s": 16.8}}}, "species": [{"species": "SnH(NMe2)3", "name": "tris(dimethylamido)hydridotin", "formula": "C6H19N3Sn", "spin": "singlet", "starts_relaxed": {"by the learned potential": 32, "by DFT, until clearly higher": 2}, "in_PBE0-D3(BJ)": {"bonds_to_the_centre": [{"ligand": "H", "count": 1, "distances_Å": {"Sn–H": 1.714}, "bond_order": 0.87, "relaxed_force_constant_N_per_m": 212, "ligand's_intrinsic_charge_e": -0.16}, {"ligand": "NMe2", "count": 2, "distances_Å": {"Sn–N": 2.024}, "bond_order": 0.79, "relaxed_force_constant_N_per_m": 258, "ligand's_intrinsic_charge_e": -0.38}, {"ligand": "NMe2", "count": 1, "distances_Å": {"Sn–N": 2.014}, "bond_order": 0.81, "relaxed_force_constant_N_per_m": 275, "ligand's_intrinsic_charge_e": -0.36}], "angles_degrees": {"H–Sn–N": [107, 121], "N–Sn–N": [101, 102, 119]}, "centre's_charge_e": {"intrinsic": 1.28, "Bader": 1.99}, "dipole_moment_D": 0.43, "highest_filled_level_eV": -5.73, "orbital_gap_eV": 5.46, "zero_point_energy_kJ_per_mol": 660.1, "entropy_at_298_K_J_per_mol_K": 525, "strongest_harmonic_infrared_bands_[cm⁻¹,km/mol]": [[991, 306], [1238, 202], [1908, 156], [2953, 637], [3005, 340]], "atoms_Å": "Sn 0.000 0.000 0.000; H -0.295 0.642 1.562; C 1.954 -2.039 -1.004; N 1.525 -1.320 0.169; C 1.686 -2.078 1.383; H 1.816 -1.429 -1.899; H 3.023 -2.285 -0.933; H 1.413 -2.988 -1.153; H 2.744 -2.323 1.545; H 1.132 -3.031 1.379; H 1.351 -1.502 2.249; C 2.010 1.629 -1.520; N 0.645 1.167 -1.510; C -0.268 2.086 -2.141; H 2.661 0.913 -1.015; H 2.369 1.737 -2.552; H 2.137 2.608 -1.030; H -1.290 1.705 -2.093; H -0.256 3.088 -1.683; H -0.010 2.214 -3.201; C -1.799 -1.288 -2.022; N -1.771 -0.657 -0.726; C -2.766 -1.179 0.174; H -1.032 -0.862 -2.672; H -1.639 -2.377 -1.977; H -2.771 -1.124 -2.507; H -2.669 -2.263 0.350; H -3.774 -1.008 -0.227; H -2.714 -0.679 1.144"}}, {"species": "Sn(NMe2)3", "name": "tris(dimethylamido)tin", "formula": "C6H18N3Sn", "spin": "doublet", "⟨S²⟩_in_ωB97M-V": 0.764, "starts_relaxed": {"by the learned potential": 32, "by DFT, until clearly higher": 2}, "in_PBE0-D3(BJ)": {"bonds_to_the_centre": [{"ligand": "NMe2", "count": 3, "distances_Å": {"Sn–N": 2.069}, "bond_order": 0.83, "relaxed_force_constant_N_per_m": 189, "ligand's_intrinsic_charge_e": -0.3}], "angles_degrees": {"N–Sn–N": [101]}, "centre's_charge_e": {"intrinsic": 0.9, "Bader": 1.41}, "centre's_intrinsic_spin_population": 0.34, "dipole_moment_D": 0.36, "highest_filled_level_eV": -5.2, "orbital_gap_eV": 2.3, "zero_point_energy_kJ_per_mol": 639.6, "entropy_at_298_K_J_per_mol_K": 522, "strongest_harmonic_infrared_bands_[cm⁻¹,km/mol]": [[975, 198], [1231, 113], [1449, 114], [2956, 1004], [3004, 256]], "atoms_Å": "Sn 0.000 0.000 0.000; C -1.165 -0.045 2.796; N -1.514 -0.145 1.403; C -2.623 -1.034 1.175; H -0.318 0.631 2.938; H -0.903 -1.011 3.254; H -2.011 0.361 3.367; H -3.508 -0.668 1.715; H -2.440 -2.062 1.525; H -2.865 -1.068 0.112; C -0.984 -2.053 -2.000; N -0.987 -0.644 -1.701; C -0.980 0.171 -2.887; H -1.888 -2.320 -2.564; H -0.982 -2.646 -1.082; H -0.121 -2.371 -2.605; H -0.108 -0.006 -3.536; H -1.872 -0.046 -3.492; H -1.003 1.228 -2.617; C -0.476 2.938 0.684; N 0.031 2.044 -0.324; C 1.142 2.603 -1.050; H 0.277 3.221 1.437; H -0.819 3.870 0.214; H -1.324 2.484 1.197; H 1.509 1.901 -1.802; H 1.992 2.880 -0.407; H 0.827 3.515 -1.575"}}, {"species": "H", "name": "hydrogen atom", "formula": "H", "smiles": "[H]", "spin": "doublet", "⟨S²⟩_in_ωB97M-V": 0.75}], "run_times": ["search over shapes, conformers and spins, with the learned potential OrbMol-v2, 2 runs (28 to 29 atoms): 192 to 254 s each on 4 vCPUs (AMD EPYC).", "PBE0-D3(BJ) relaxations and vibrations, in the DFT code, 2 runs (28 to 29 atoms): 169 to 373 s each on 16 vCPUs (AMD EPYC).", "single points in four functionals, with PBE0's charges and bond orders, in the DFT code, 2 runs (28 to 29 atoms): 77 to 111 s each on 16 vCPUs (AMD EPYC).", "PBE0-D3(BJ) relaxations and vibrations, in the DFT code (1 atoms): 4 s on 4 vCPUs (Intel Xeon).", "single points in four functionals, with PBE0's charges and bond orders, in the DFT code (1 atoms): 7 s on 4 vCPUs (Intel Xeon).", "PBE0 single points without and with spin–orbit coupling, in the DFT code, 2 runs (28 to 29 atoms): 19 to 111 s each on 8 vCPUs (AMD EPYC).", "CCSD(T) in a triple-zeta basis, and MP2 in a quadruple-zeta one, in the DFT code (29 atoms): 39 s on one H200.", "CCSD(T) in a triple-zeta basis, and MP2 in a quadruple-zeta one, in the DFT code (28 atoms): 130 s on one H100.", "PBE0 single points without and with spin–orbit coupling, in the DFT code (1 atoms): 3 s on 4 vCPUs (AMD EPYC).", "CCSD(T) in a triple-zeta basis, and MP2 in a quadruple-zeta one, in the DFT code (1 atoms): 2 s on 4 vCPUs (AMD EPYC).", "PBE0-D3(BJ) single points of the two unrelaxed fragments, in the DFT code (28 atoms): 42 s on 8 vCPUs (AMD EPYC)."]}